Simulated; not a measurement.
{"formula": "Ra2CoMoO6", "space_group": "Fm-3m", "property": "relaxed structure and formation energy", "method": {"name": "r²SCAN+U (U = 2.3 eV on Co and 2.7 eV on Mo)", "program": "dft", "known_error": "On oxides and halides with a U in our tests, it missed measured formation enthalpies by 0.03 eV per atom and volumes by 1% on average."}, "notes": ["DFT took every step of the relaxation. No distortion of lower symmetry was looked for, except any that an order of spins or orbitals brings, so the crystal may be unstable against one.", "The values with spin–orbit coupling rest on a further run, with no atom moved and the spins started along c. All the others leave it out.", "The hull is built from a list of measured and predicted phases of these elements, in the same method. Most of those were relaxed by a learned potential and then loosely by DFT, which in a few left the potential's cell as it was.", "The energies of the metals with a U, and of O₂, F₂ and Cl₂, each have a shift that is fitted to measured formation enthalpies.", "The formation energy is relative to bcc Ra, Co's fitted energy, Mo's fitted energy and O₂'s fitted energy.", "Nearly all the compounds of Ra from which the hull is built are copies of like elements' compounds, so a missing competing phase is likelier than usual.", "Radium has no stable isotope, so this crystal is radioactive.", "Its gap is called direct or indirect in the zone of the magnetic cell, which is twice as large as the crystal's primitive cell and folds its bands.", "In our tests on oxides, the gap in r²SCAN with a U missed measured ones by 0.5 eV on average, and was about as often too wide as too narrow.", "r²SCAN+U can choose the wrong magnetic order, or give one to a crystal that really has none."], "caution": "Some of these results are doubtful; see the notes after them.", "structure": {"cell": {"a": 8.226}, "sites": [["Ra", "8c", 0.25, 0.25, 0.25], ["Co", "4a", 0, 0, 0], ["Mo", "4b", 0.5, 0.5, 0.5], ["O", "24e", 0.2646, 0, 0]], "relaxed_in": "r²SCAN+U (U = 2.3 eV on Co and 2.7 eV on Mo)", "before_relaxation": {"source": "a guess, made by putting other elements into another crystal's structure, with its cell estimated from like compounds, by learned potentials and a fit to DFT's volumes", "space_group": "Fm-3m", "cell": {"a": 8.176}, "sites": [["Ra", "8c", 0.25, 0.25, 0.25], ["Co", "4a", 0, 0, 0], ["Mo", "4b", 0.5, 0.5, 0.5], ["O", "24e", 0.2608, 0, 0]]}}, "values": {"formation_energy_eV_per_atom": -2.402, "energy_above_hull_meV_per_atom": 0, "band_gap_eV": 2.37, "gap_is_direct": true, "least_direct_gap_eV": 2.37, "density_g_per_cm3": 8.39, "volume_Å3_per_atom": 13.92, "magnetic_order": "antiferromagnetic", "kind_of_order_is_decided_in_this_method": true, "net_moment_μB_per_formula_unit": 0.0, "formation_energy_with_spin_orbit_eV_per_atom": -2.402, "band_gap_with_spin_orbit_eV": 2.36, "dimensions_of_bonding": 3, "is_polar": false, "nearest_neighbours_Å": {"Mo–O": 1.94, "Co–O": 2.18, "Ra–O": 2.91}, "neighbours": {"Ra": "12 O at 2.91 Å [RaO₁₂ cuboctahedron]", "Co": "6 O at 2.18 Å [CoO₆ octahedron]", "Mo": "6 O at 1.94 Å [MoO₆ octahedron]", "O": "1 Mo at 1.94 Å, 1 Co at 2.18 Å (Mo–O–Co 180°) and 4 Ra at 2.91 Å"}, "shortest_distances_of_other_pairs_Å": {"Ra–Co": 3.56, "Ra–Mo": 3.56}, "lowest_mixture_of_other_formulas": [{"formula": "Ra3Mo2O9", "space_group": "R-3c", "share_of_atoms": 0.7, "formation_energy_eV_per_atom": -2.663, "structure_is_by_analogy": true}, {"formula": "RaCoO2", "space_group": "P3_121", "share_of_atoms": 0.2, "formation_energy_eV_per_atom": -1.986, "structure_is_by_analogy": true}, {"formula": "CoO", "space_group": "P6_3mc", "share_of_atoms": 0.1, "formation_energy_eV_per_atom": -1.233, "structure_is_from": "the Materials Project"}], "energy_above_that_mixture_meV_per_atom": -18}, "notes_on_the_results": {"notes": ["Through its 12 O, Ra shares faces with 6 Ra, 4 Co and 4 Mo, and corners with 12 Ra. Through its 6 O, Co shares faces with 8 Ra, and corners with 6 Mo. Through its 6 O, Mo shares faces with 8 Ra, and corners with 6 Co.", "The CoO in the mixture lies 4 meV per atom below its usual form, which is in space group Fm-3m (COD 1533087).", "No other structure of this formula was found to lie lower.", "The relaxed crystal is itself among the listed phases, one built by analogy with a form of Ba₂CoMoO₆.", "Occupations of the d shells' natural orbitals, out of 1 for each spin, with U = 2.3 eV on Co and 2.7 eV on Mo: Co, majority 1.00 × 3, 0.99 × 2 and minority 0.99 × 2, 0.11 × 2, 0.05; Mo, 0.41 × 2, 0.39 × 3 in both spins.", "The electrons with a U may settle in several states, and this is the lowest that a search found in this cell. The orbitals with a U have less symmetry than the starting structure, and the atoms were free to follow."]}, "run_times": {"relaxation_and_ground_state": ["r²SCAN+U single point, 12 runs: from 7 s (10 atoms, 50 k-points, light settings) to 36 s (20 atoms, 32 k-points, spin-polarised, light settings) on 4 vCPUs (AMD EPYC), summing to 3.4 min.", "r²SCAN+U search for the lowest filling of the orbitals, 2 runs (spin-polarised, light settings): 17 s (20 atoms, 15 k-points) and 55 s (10 atoms, 16 k-points) on 4 vCPUs (AMD EPYC).", "r²SCAN+U relaxation, 2 runs (10 atoms, 4×4×4 k-mesh, spin-polarised, 7 steps): 48 to 69 s each on 4 vCPUs (AMD EPYC).", "r²SCAN+U relaxation, 3 runs (spin-polarised): from 27 s (10 atoms, 7×7×7 k-mesh, 2 steps) to 2.7 min (20 atoms, 200 k-points, 3 steps) on 16 vCPUs (AMD EPYC), summing to 3.7 min.", "r²SCAN+U single point with band energies, 2 runs (20 atoms, 200 k-points, spin-polarised): 34 s (bands at 13 k-points) and 41 s (bands at 77 k-points) on 16 vCPUs (AMD EPYC).", "r²SCAN+U single point with band energies (20 atoms, 24 k-points, bands at 10 k-points, spin-polarised): 48 s on 4 vCPUs (AMD EPYC).", "r²SCAN+U+SOC single point with band energies (20 atoms, 24 k-points, bands at 10 k-points): 2.0 min on 16 vCPUs (AMD EPYC).", "Together these used 2.3 vCPU-hours."]}}